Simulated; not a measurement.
{"fragment": "Ta(HF)(NH)F2", "formula": "TaH2NF3", "face": "ε-TaN(10-11)", "about": "Part of a network of reactions for the thermal atomic layer deposition of TaN on itself. The slab was cut from the crystal at rev-vdW-DF2's lattice (a = 5.210, c = 2.913 Å), and is 9.2 Å thick, with its lowest 58% of atoms held and N outermost. In rev-vdW-DF2 it had the lowest surface energy of 12 endings with the film's own formula, of 4 low-index faces that aren't polar, each in its smallest cell. In rev-vdW-DF2's tests of this slab with Cl, CO and an adatom, a finer k-mesh than the energies' moved an energy of adsorption by up to 0.02 eV (0.7%), a wider cell (where the site was the same) by 0.006 eV (0.3%), and more held layers by 0.03 eV (1.1%), where the percentages are of those energies' mean size. Vibrations are taken on a rigid slab, so by the reduced mass the stretch of a bond to one of its N, other than H's, can be a quarter or more too low. The film is taken to be this form of the crystal, though it may grow in another, or be amorphous.", "method": "Plane-wave PAW DFT. rev-vdW-DF2 made the structures and vibrations, from starts that learned potentials proposed, and r²SCAN+rVV10, optB88-vdW and RPBE are single points on those structures. optB88-vdW is close kin to rev-vdW-DF2, so their agreement shows little, and RPBE has no dispersion, so it binds large fragments too weakly. A star marks what is adsorbed. Each fragment is alone in its cell on a clean face, where a film that grows is crowded and rough. Energies are electronic, with no zero-point energy unless they say so. The slab is Ta48N48, with its lowest 56 atoms held, in a cell of 1.12 nm² by 25 Å, with a dipole correction. Its k-mesh is 2×2 shifted for structures and 3×3 shifted for energies, which are extrapolated from a Gaussian smearing of 0.2 eV. Each energy had a search for lower electronic states. rev-vdW-DF2's also tested for a magnet, and the other methods have spin only where it found one. Free molecules and solids were relaxed in rev-vdW-DF2 too, in cells and meshes of their own, and each method has one cutoff for them and the slab. Atoms count as bonded within 1.22 times the sum of their covalent radii plus 0.1 Å, and hollows of different stacking aren't told apart. Wavenumbers are with the slab held still, so by the reduced mass the stretch of a bond to one of its atoms is too low, by up to about half where that atom is much the lighter.", "search": "The learned potential PET-MAD relaxed 112 starts, which were made by docking it at random sites. It then tried 96 changes to the lowest. Another learned potential relaxed 144 more starts. DFT relaxed 5 of the proposed structures.", "known_errors": ["Against 9 binding energies of H, O and small molecules on Ru, Rh and Ir, derived from measurements, the mean absolute error was 0.33 eV (29% of the mean size) in rev-vdW-DF2, 0.49 (43%) in r²SCAN+rVV10, 0.33 (29%) in optB88-vdW and 0.29 (25%) in RPBE. In rev-vdW-DF2, all of them were too strong. RPBE's error is mostly that of NH₃ and two alkanes, which it binds too weakly or not at all. In rev-vdW-DF2, 7 differences between them of over 0.2 eV (0.61 on average) were 25% off, and 100% had the right sign. So rev-vdW-DF2 missed our pass mark (0.2 eV and 25%, with differences under 50% off and 85% right in sign). Trends between faces are barely tested. No measured case had a halogen, a precursor or a large ligand, or was on Mo or a compound.", "In all 26 whole reactions that were checked against tabulated enthalpies (of metal halides, carbonyls and RuO₄), all four methods put the way from the gaseous precursor to the film too far uphill, by a mean 1.6 to 1.9 eV a molecule (47% to 57% of the mean size). Their spread doesn't show this error, and how it's shared among the steps is unknown.", "A random 75 early fragments were searched again, about three times as hard and from another seed. In rev-vdW-DF2 that found a state over 0.1 eV lower (3% of a mean formation energy) in 6 of them, by at most 0.8 eV. The larger ones among them had had about 50 to 65 starts on PET-MAD, where later ones have 112."], "first_starts_that_became_something_else_on_PET-MAD": {"Ta(NH)F3* + H*": 44, "Ta(NH2)F3*": 13, "Ta(NH)F2* + HF*": 12, "Ta(NH)F2* + F* + H*": 9, "others": 13}, "formation_energy_eV": {"reaction": "Ta(solid) + 3 HF(g) + NH3(g) → Ta(HF)(NH)F2* + 2 H2(g)", "rev-vdW-DF2": -5.79, "r²SCAN+rVV10": -6.32, "optB88-vdW": -6.16, "RPBE": -4.55, "range": "1.77 eV, 31% of their mean size (0.53 eV without RPBE)", "signs": "agree"}, "in_rev-vdW-DF2": {"bonded": "Ta to 1 N and 4 Ta; F to 1 Ta; N to 2 Ta", "bonds_to_the_slab_Å": {"Ta1–N(s)": [2.09], "Ta1–Ta(s)": [2.73, 3.03, 3.33, 3.43], "F5–Ta(s)": [2.17], "N6–Ta(s)": [2.19, 2.33]}, "own_bonds_Å": {"Ta1–F2": 2.49, "F2–H3": 0.95, "Ta1–F4": 1.94, "Ta1–F5": 2.05, "Ta1–N6": 2.02, "N6–H7": 1.03}, "bader_charge_e": -0.59, "bader_charges_e": {"Ta1": 1.92, "F2": -0.72, "H3": 0.72, "F4": -0.7, "F5": -0.73, "N6": -1.45, "H7": 0.37}, "work_function_eV": {"clean": 4.28, "with_it": 3.82}, "d_band_centre_of_the_bonded_atoms_when_clean_eV": 0.9, "largest_move_of_a_slab_atom_Å": 0.16, "wavenumbers_cm-1": "63 69 82 105 112 152 168 193 227 282 301 452 455 479 533 548 648 700 784 3282 3613", "poses_and_their_eV_above_it_on_the_structures_mesh": [["Ta to 2 N and 4 Ta; F to 1 Ta; N to 2 Ta", 0.0], ["Ta to 1 N and 4 Ta; F to 1 Ta; N to 2 Ta", 0.0], ["Ta to 2 N and 4 Ta; F to 1 Ta; N to 2 Ta", 0.07]], "structure_Å": "Ta1 0.00 0.00 1.31; F2 1.19 -1.17 3.16; H3 1.68 -0.37 3.28; F4 1.27 1.13 2.24; F5 -1.07 -1.73 1.52; N6 -1.49 1.31 0.91; H7 -2.11 1.66 1.65; Ta(s) 0.74 0.23 -1.31; Ta(s) -2.70 0.25 -0.78; Ta(s) -0.61 -2.34 -0.51; Ta(s) -0.57 2.74 -0.49; N(s) 1.14 -1.31 0.14"}, "doubts": ["Some of these results are doubtful; see the notes after them."], "notes_on_the_results": {"doubts": ["In DFT 1 of its 5 starts didn't stay whole, and the lowest of those became Ta(NH)F3* + H*, so this minimum may be a high and short-lived one, whose energy is no guide to how strongly the face binds it."]}, "run_times": ["a search for a fragment's poses with the learned potential PET-MAD (103 atoms): 798 s on 16 vCPUs (AMD EPYC).", "relaxations with a learned potential, and not DFT (103 atoms): 30 s on one shared H100.", "rev-vdW-DF2 relaxation of a slab, 6 runs (96 to 103 atoms): 72 to 758 s each on 16 vCPUs (AMD EPYC, Intel Xeon).", "rev-vdW-DF2 single point on a slab, with a search for lower electronic states, 4 runs (96 to 103 atoms): 51 to 1,028 s each on 16 vCPUs (AMD EPYC, Intel Xeon).", "r²SCAN+rVV10 single point on a slab, with a search for lower electronic states, 2 runs (96 to 103 atoms): 514 to 824 s each on 16 vCPUs (AMD EPYC, Intel Xeon).", "optB88-vdW single point on a slab, with a search for lower electronic states, 2 runs (96 to 103 atoms): 78 to 108 s each on 16 vCPUs (AMD EPYC).", "RPBE single point on a slab, with a search for lower electronic states, 2 runs (96 to 103 atoms): 153 to 172 s each on 16 vCPUs (Intel Xeon).", "rev-vdW-DF2 force constants of an adsorbate by finite differences in the DFT code, 2 runs (103 atoms): 574 to 632 s each on 16 vCPUs (AMD EPYC)."]}